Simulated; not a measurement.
{"formula": "YZrCo4", "space_group": "F-43m", "property": "magnetic ground state among collinear orders", "method": {"name": "r²SCAN", "program": "dft", "known_error": "On metals of V to Ni other than oxides and halides in our tests, it told rightly whether a magnet has a net moment or is an antiferromagnet in 82 of 96, made strong magnets' net moments 14% too large on average, and gave moments to 13 of 22 that have no magnetic order. Its competing phases and elements may have used any of our builds. Put on one zero, their energies agreed within 0.13 meV per atom in nine of ten, but about one magnetic run in fifty ended in another state."}, "notes": ["The moments are spins alone, and a site's is that within a sphere whose radius is about 0.4 of its atom's shortest bond.", "Moments that are too large can reverse the polarisation's sign, as they do in iron.", "r²SCAN puts the magnetic metals Cr, Fe and Co too low in energy beside many of their compounds, so one that has been made can seem unstable, most of all where that element is among its competing phases.", "In our tests r²SCAN made most magnetic metals' net moments too large, a few by over half. A weak moment can be several times too large, and even a large one may not be real."], "caution": "Some of these results are doubtful; see the notes after them.", "structure": {"cell": {"a": 7.047}, "sites": [["Y", "4a", 0, 0, 0], ["Zr", "4c", 0.25, 0.25, 0.25], ["Co", "16e", 0.6247, 0.6247, 0.6247]], "relaxed_in": "r²SCAN", "starting_structure": "a calculated one from the Alexandria database"}, "values": {"magnetic_order": "ferrimagnetic", "kind_of_order_is_decided_in_this_method": true, "net_moment_μB_per_formula_unit": 3.58, "magnetisation_T": 0.48, "site_moments_μB": {"Y": -0.27, "Zr": -0.51, "Co": 1.36}, "spin_polarisation_at_fermi_level_percent": -23, "list_of_orders": [{"order": "the ground state's order (spins opposed in none of the Co–Co pairs at 2.49 Å, all of the Co–Zr pairs at 2.92 Å and none of the Co–Co pairs at 4.32 Å)", "energy_meV_per_magnetic_atom": 0}, {"order": "spins opposed in 1/4 of the Co–Co pairs at 2.49 Å and half at 4.32 Å (0.1 μB on Zr)", "energy_meV_per_magnetic_atom": 55}, {"order": "spins opposed in 1/4 of the Co–Co pairs at 2.49 Å, 3/4 of the Co–Zr pairs at 2.92 Å and half of the Co–Co pairs at 4.32 Å (0.2 μB on Zr)", "energy_meV_per_magnetic_atom": 67}]}, "ground_state": {"method": "r²SCAN", "program": "dft", "energy_above_hull_meV_per_atom": 77}, "notes_on_the_results": {"notes": ["By their coarse meshes of k-points, the list's energies can be several meV off.", "The polarisation is averaged over about 0.1 eV, and is negative since it favours the minority spin.", "This is the lowest state found from 12 collinear starts. The list's distances and energies, per Co, are from rougher runs with fewer k-points, on the structure relaxed from parallel spins. Some spins of a parallel start turned over by themselves, so there is no relaxed parallel state to compare with. The list leaves out further states, from +84 up."]}}